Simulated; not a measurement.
{"material": "amorphous SiO₂/largely crystalline HfO₂ with an oxide layer of 50% Ba and 50% V", "family": "dipole layers between amorphous silica and largely crystalline hafnia", "design": {"dopant": "Ba", "codopant": "V", "share": 50}, "added_cations_1e14_per_cm2": {"Ba": 3.63, "V": 3.63}, "method": "Learned potentials made this structure. NEP89 quenched the two films, and PET-MAD relaxed them, and then, with every mass set to 25 u, melted the middle of the stack at 5000 K, held it at 3200 K for 4.5 ps, cooled it to 1400 K in 9 ps and then to 100 K, and relaxed it. r²SCAN at 500 eV (PAW, Γ point, dipole correction) then relaxed it for up to 12 steps, towards 0.12 eV/Å. Atoms tagged 0 stayed where the potentials put them, and those tagged 2 moved as one body. The undoped stacks' and crystalline oxides' values were calculated beforehand in the DFT code, with the same PAW files. A threshold shift is the vacuum step of a blank, which is the same stack with a layer of HfO₂, less this stack's.", "check_against_measurements": "This method missed its check: for six elements, differences between mean shifts were 0.32 V off, where 0.25 was allowed and predicting no change gives 0.44. That supports a large change's direction, and not its size. The other quantities are unchecked. No measured shift was compared for Ba. No measured shift was compared for V.", "limits": "There is no silicon channel, gate metal or fixed charge, and the layer was put at the interface by hand. The potentials have no explicit long-range electrostatics. PET-MAD's energies favour large dipoles more than r²SCAN's do, so it probably exaggerates differences between layers. The slab's free faces can set its gap. The melt's height is fixed by an assumed volume for each oxide, which the added thickness mostly repeats.", "note": "This is one small glass. Its step scatters from glass to glass by 0.6 to 1.2 V, depending on the layer, so only the mean of many is a prediction. A state's shares are as the DFT code divides it among the atoms, and another division would give other shares.", "zero_of_the_shifts": "The blank only adds HfO₂ to HfO₂, which should shift nothing, yet its vacuum step lies 0.26 ± 0.05 V from that of the stack with no layer, for an unknown cause. So the zero of these shifts is unsure by about that much, and those from the blank were mostly more negative than the measured ones.", "threshold_shift_of_all_cells_V": {"mean": -0.621, "standard_error": 0.083, "cells": 127, "mean_from_the_stack_with_no_layer": -0.362}, "r2SCAN": {"vacuum_step_hafnia_less_silica_eV": -0.587, "slab_gap_eV": 1.895, "highest_filled_state_shares": {"O": 0.95, "Si": 0.0, "Hf": 0.05, "Ba": 0.0, "V": 0.0}, "lowest_empty_state_shares": {"O": 0.27, "Si": 0.01, "Hf": 0.01, "Ba": 0.0, "V": 0.7}, "threshold_shift_V": -0.933, "largest_force_left_eV_per_angstrom": 0.109, "dopants": {"Ba": {"effective_coordination_number": 5.94, "oxygen_bond_angstrom": 2.751, "share_of_its_oxygens_on_Si": 0.24, "share_of_its_oxygens_on_Hf": 0.72}, "V": {"effective_coordination_number": 4.23, "oxygen_bond_angstrom": 1.743, "share_of_its_oxygens_on_Si": 0.24, "share_of_its_oxygens_on_Hf": 0.65}}, "Si_O_Si_bridges": 44, "oxygens_on_one_Si": 8, "O_O_bonds": 0}, "structure_from_the_learned_potentials": {"cell_angstrom": [10.5, 10.5, 30.0], "elements": "O Si O Si O O O Si O O Si Si O O Si Si O Si O Si O O O O O O Si O O Si Si O Si O O O O O O O O O Si O Si Si Si Si O O O O O O O O Si Si O O O O Si Si O O Si O O O O Si O O Hf O Hf O O O O O O O Hf Hf O Hf O O O O O O O O O O O Hf O Hf O O O Hf Hf O Hf O Hf O O O O Hf O O O O O Hf Hf Hf O Hf O Hf O O O O O Hf Hf O Hf Hf Hf O Hf O Hf O Ba O O O O O O Ba O V O O V O Ba V O V O Ba O O", "tags": "1001101011100111000101100011100111001000000110010111100010001011001111101211211111111112221221112222222121112221222121212221111122212112222111221111111111111111111111", "positions_angstrom": [[7.307, 3.566, 11.801], [8.084, 5.656, 6.655], [2.458, 1.23, 7.851], [9.198, 2.0, 13.816], [3.837, 5.875, 9.922], [4.621, 7.228, 5.56], [2.539, 3.318, 9.848], [8.967, 0.831, 7.239], [4.452, 1.644, 12.524], [5.882, 7.993, 10.328], [3.368, 4.478, 10.618], [7.81, 8.662, 6.856], [7.625, 8.585, 8.489], [8.186, 6.896, 10.587], [1.993, 6.381, 12.248], [6.628, 9.226, 9.576], [8.011, 5.58, 8.283], [2.859, 3.557, 5.822], [8.404, 7.239, 6.328], [4.863, 7.176, 13.296], [5.014, 1.647, 7.298], [7.609, 9.311, 12.848], [5.147, 8.743, 13.482], [6.356, 9.006, 6.224], [0.539, 3.223, 8.019], [4.599, 8.04, 8.023], [6.149, 3.675, 10.655], [9.348, 4.642, 10.554], [5.981, 6.478, 12.354], [5.016, 5.669, 5.974], [3.93, 6.607, 8.449], [7.326, 10.295, 10.562], [1.223, 7.403, 9.304], [2.355, 4.839, 11.848], [9.648, 1.973, 6.29], [4.716, 5.544, 7.552], [1.261, 0.912, 10.297], [10.43, 6.488, 9.007], [6.643, 5.344, 5.89], [5.637, 10.237, 8.813], [2.336, 6.854, 8.207], [2.965, 3.714, 7.433], [6.07, 1.26, 8.444], [9.749, 3.262, 12.837], [6.596, 6.63, 10.857], [10.417, 3.417, 6.501], [4.815, 8.59, 6.494], [8.384, 10.296, 11.783], [9.85, 0.458, 8.534], [9.782, 9.889, 11.069], [3.377, 2.119, 14.802], [9.644, 8.14, 13.842], [1.521, 7.158, 10.916], [3.967, 4.629, 5.227], [7.546, 1.38, 7.797], [0.984, 8.976, 9.099], [6.471, 9.536, 13.96], [3.644, 0.997, 6.709], [3.87, 9.921, 6.279], [9.304, 4.615, 6.27], [4.658, 3.795, 11.278], [1.226, 3.705, 5.518], [9.011, 5.907, 9.548], [8.763, 4.278, 12.035], [8.76, 9.914, 6.451], [3.258, 1.998, 5.462], [0.254, 10.337, 9.744], [5.874, 0.548, 14.422], [6.102, 2.434, 9.616], [1.663, 8.867, 17.022], [8.38, 1.167, 12.639], [2.073, 2.758, 8.386], [10.456, 4.33, 20.242], [3.307, 8.959, 22.951], [3.529, 2.48, 16.981], [8.533, 2.347, 21.118], [1.554, 7.844, 23.237], [5.184, 0.024, 20.081], [8.702, 4.283, 17.974], [3.876, 0.475, 16.928], [1.736, 3.28, 17.261], [4.747, 5.092, 20.63], [3.425, 2.394, 18.987], [2.368, 10.283, 19.67], [8.348, 6.478, 17.652], [3.52, 1.18, 20.615], [1.416, 7.381, 21.075], [10.305, 10.431, 24.34], [8.554, 4.029, 24.766], [5.052, 4.028, 24.773], [2.206, 5.166, 19.46], [8.556, 1.223, 24.715], [1.557, 9.283, 24.763], [1.753, 2.268, 21.042], [7.23, 2.613, 19.035], [7.747, 0.855, 17.091], [10.304, 8.959, 22.95], [8.553, 9.281, 24.766], [5.054, 6.472, 24.716], [3.306, 5.179, 24.342], [10.302, 1.182, 22.755], [3.307, 10.428, 24.342], [1.552, 6.473, 24.708], [5.088, 2.377, 21.197], [1.55, 1.224, 24.712], [10.118, 6.345, 20.63], [6.575, 8.718, 19.401], [8.257, 4.933, 20.564], [6.805, 10.429, 24.342], [3.307, 3.709, 22.951], [8.553, 2.593, 23.24], [7.746, 10.174, 20.096], [6.801, 3.71, 22.952], [3.306, 1.182, 22.76], [5.055, 9.28, 24.769], [7.586, 2.867, 16.917], [6.799, 6.433, 22.76], [6.764, 6.606, 18.956], [6.802, 8.96, 22.95], [5.403, 9.176, 17.839], [10.304, 6.431, 22.755], [8.553, 7.844, 23.239], [6.803, 5.178, 24.344], [1.49, 3.314, 19.296], [5.65, 2.338, 16.521], [6.002, 0.118, 16.583], [4.066, 4.52, 16.418], [3.301, 6.485, 20.468], [1.557, 4.031, 24.765], [3.306, 6.432, 22.758], [5.058, 1.223, 24.718], [3.342, 7.062, 12.808], [8.556, 6.47, 24.71], [3.166, 9.374, 18.112], [6.729, 1.341, 20.568], [10.306, 3.707, 22.95], [5.054, 7.842, 23.241], [1.556, 2.593, 23.238], [10.306, 5.179, 24.339], [8.086, 8.42, 17.899], [6.481, 5.867, 20.793], [5.335, 7.688, 20.969], [5.054, 2.592, 23.242], [6.803, 1.184, 22.758], [10.295, 10.42, 20.48], [3.43, 7.507, 18.791], [6.82, 4.961, 16.32], [10.034, 6.65, 18.644], [9.511, 6.385, 15.776], [6.361, 5.203, 10.107], [8.69, 5.604, 13.013], [1.759, 6.216, 17.08], [8.315, 2.63, 15.02], [9.772, 6.566, 14.071], [10.118, 2.273, 18.999], [0.949, 6.225, 13.497], [4.858, 2.038, 14.013], [8.599, 7.587, 21.101], [9.791, 9.752, 16.125], [5.374, 4.884, 15.432], [6.968, 9.168, 15.433], [8.936, 3.407, 19.666], [10.427, 1.123, 14.3], [1.688, 1.927, 12.434], [4.993, 6.454, 14.757], [5.467, 3.759, 14.105]]}, "structure_after_r2SCAN": {"cell_angstrom": [10.5, 10.5, 30.0], "elements": "O Si O Si O O O Si O O Si Si O O Si Si O Si O Si O O O O O O Si O O Si Si O Si O O O O O O O O O Si O Si Si Si Si O O O O O O O O Si Si O O O O Si Si O O Si O O O O Si O O Hf O Hf O O O O O O O Hf Hf O Hf O O O O O O O O O O O Hf O Hf O O O Hf Hf O Hf O Hf O O O O Hf O O O O O Hf Hf Hf O Hf O Hf O O O O O Hf Hf O Hf Hf Hf O Hf O Hf O Ba O O O O O O Ba O V O O V O Ba V O V O Ba O O", "tags": "1001101011100111000101100011100111001000000110010111100010001011001111101211211111111112221221112222222121112221222121212221111122212112222111221111111111111111111111", "positions_angstrom": [[7.422, 3.384, 11.711], [8.084, 5.656, 6.655], [2.458, 1.23, 7.851], [9.497, 1.731, 13.683], [3.888, 5.832, 9.902], [4.621, 7.228, 5.56], [2.65, 3.24, 9.824], [8.967, 0.831, 7.239], [4.92, 1.384, 12.378], [5.933, 7.931, 10.336], [3.451, 4.421, 10.585], [7.81, 8.662, 6.856], [7.625, 8.585, 8.489], [8.249, 6.816, 10.6], [2.118, 6.312, 12.18], [6.618, 9.206, 9.578], [8.011, 5.58, 8.283], [2.859, 3.557, 5.822], [8.404, 7.239, 6.328], [4.991, 6.92, 13.343], [5.014, 1.647, 7.298], [7.728, 8.977, 12.643], [5.308, 8.474, 13.583], [6.356, 9.006, 6.224], [0.539, 3.223, 8.019], [4.599, 8.04, 8.023], [6.198, 3.615, 10.667], [9.414, 4.533, 10.454], [6.114, 6.317, 12.352], [5.016, 5.669, 5.974], [3.93, 6.607, 8.449], [7.35, 10.268, 10.547], [1.227, 7.404, 9.304], [2.388, 4.766, 11.763], [9.648, 1.973, 6.29], [4.716, 5.544, 7.552], [1.264, 0.916, 10.28], [10.43, 6.488, 9.007], [6.643, 5.344, 5.89], [5.637, 10.237, 8.813], [2.336, 6.854, 8.207], [2.965, 3.714, 7.433], [6.07, 1.26, 8.444], [9.924, 2.968, 12.611], [6.662, 6.561, 10.85], [10.417, 3.417, 6.501], [4.815, 8.59, 6.494], [8.452, 10.116, 11.72], [9.85, 0.458, 8.534], [9.835, 9.765, 10.986], [3.844, 1.712, 14.698], [9.678, 7.86, 13.866], [1.612, 7.154, 10.898], [3.967, 4.629, 5.227], [7.546, 1.38, 7.797], [0.984, 8.976, 9.099], [6.736, 9.168, 13.882], [3.644, 0.997, 6.709], [3.87, 9.921, 6.279], [9.304, 4.615, 6.27], [4.713, 3.756, 11.336], [1.226, 3.705, 5.518], [9.041, 5.845, 9.539], [8.907, 4.039, 11.928], [8.76, 9.914, 6.451], [3.258, 1.998, 5.462], [0.272, 10.332, 9.719], [6.268, 0.203, 14.362], [6.063, 2.414, 9.601], [2.172, 8.277, 16.889], [8.476, 0.891, 12.697], [2.073, 2.758, 8.386], [11.032, 3.665, 20.158], [3.927, 8.216, 22.846], [4.048, 1.908, 16.909], [9.143, 1.654, 21.004], [2.175, 7.102, 23.131], [5.79, -0.663, 20.004], [9.214, 3.72, 17.871], [4.354, -0.098, 16.761], [2.249, 2.68, 17.193], [5.349, 4.438, 20.468], [3.991, 1.754, 18.895], [2.955, 9.649, 19.51], [8.88, 5.928, 17.58], [4.115, 0.508, 20.513], [2.029, 6.71, 20.971], [10.926, 9.688, 24.234], [9.174, 3.286, 24.66], [5.673, 3.286, 24.668], [2.78, 4.526, 19.369], [9.177, 0.48, 24.609], [2.177, 8.54, 24.658], [2.345, 1.562, 20.944], [7.797, 1.983, 18.959], [8.284, 0.383, 16.89], [10.924, 8.216, 22.845], [9.174, 8.538, 24.66], [5.674, 5.729, 24.611], [3.926, 4.436, 24.236], [10.922, 0.439, 22.65], [3.927, 9.685, 24.237], [2.172, 5.73, 24.603], [5.689, 1.683, 21.082], [2.171, 0.482, 24.607], [10.735, 5.674, 20.531], [7.091, 8.12, 19.292], [8.84, 4.261, 20.451], [7.425, 9.686, 24.236], [3.928, 2.966, 22.845], [9.173, 1.85, 23.134], [8.346, 9.521, 19.947], [7.421, 2.967, 22.847], [3.927, 0.439, 22.654], [5.676, 8.537, 24.664], [8.046, 2.39, 16.852], [7.42, 5.69, 22.654], [7.315, 6.024, 18.866], [7.422, 8.218, 22.844], [5.939, 8.63, 17.718], [10.925, 5.688, 22.65], [9.174, 7.101, 23.134], [7.424, 4.435, 24.238], [2.058, 2.665, 19.232], [6.124, 1.828, 16.544], [6.485, -0.363, 16.523], [4.554, 4.014, 16.417], [3.906, 5.84, 20.339], [2.178, 3.288, 24.66], [3.926, 5.689, 22.653], [5.678, 0.48, 24.613], [3.491, 6.906, 12.772], [9.176, 5.727, 24.604], [3.707, 8.744, 17.944], [7.346, 0.669, 20.486], [10.926, 2.964, 22.845], [5.675, 7.099, 23.135], [2.177, 1.85, 23.133], [10.926, 4.436, 24.233], [8.612, 7.865, 17.758], [7.071, 5.214, 20.676], [5.909, 7.014, 20.878], [5.674, 1.849, 23.137], [7.424, 0.441, 22.653], [10.901, 9.701, 20.39], [3.983, 6.886, 18.653], [7.23, 4.611, 16.252], [10.59, 6.038, 18.554], [9.89, 5.949, 15.684], [6.41, 5.131, 10.104], [8.859, 5.31, 12.969], [2.237, 5.62, 17.002], [8.726, 2.369, 14.946], [9.934, 6.288, 14.006], [10.689, 1.652, 18.876], [1.101, 6.131, 13.429], [5.315, 1.687, 13.895], [9.215, 6.895, 21.002], [10.274, 9.346, 16.061], [5.767, 4.553, 15.406], [7.339, 8.734, 15.289], [9.489, 2.758, 19.564], [10.776, 0.861, 14.046], [2.072, 1.772, 12.393], [5.121, 6.079, 14.737], [5.914, 3.4, 14.116]]}, "run_times": ["melt and quench of 2 cells with the learned potential PET-MAD, 64 runs (166 atoms): 2,913 to 5,235 s each on 4 vCPUs (AMD EPYC, Intel Xeon).", "r²SCAN relaxation, 128 runs (166 atoms): 122 to 1,188 s each on 16 vCPUs (AMD EPYC, Intel Xeon).", "HSE06 single point, 4 runs (166 atoms): 581 to 1,053 s each on 16 vCPUs (AMD EPYC)."]}